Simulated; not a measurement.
{"formula": "PrZnPO", "space_group": "R-3m", "property": "large polarons", "method": {"name": "r²SCAN, by Fröhlich's model and Feynman's solution of it, from the band masses, the Born charges and the vibrations at Γ", "program": "our DFT code", "known_error": "In our tests on six simple semiconductors and halides, the electrons' coupling lay within 20% of the value that follows from measurements in five (listed by Devreese, arXiv:cond-mat/0004497) and was half of it in CuCl (whose measured phonon we took from memory), and holes, edges of d or f bands and compounds of Pb, Bi or Po weren't tested; none of those tests used our PAW files with 4f in the core."}, "notes": ["With 4f held in the core, the band edges are those of the other electrons, and the real crystal may have a 4f level between them.", "Masses are in electron masses, at the polar phonons' energy from each band edge, and α is the Fröhlich coupling. The model leaves out short-range forces, which can trap a carrier whatever its α.", "Here k is in the reciprocal vectors of the cell that is given.", "The remaining notes are on the crystal's structure and ground state.", "Pr is calculated as trivalent, with its 4f electrons held in the core, so their moment and levels are left out. Its PAW file is pslibrary's, regenerated with an added f projector that was set by agreement with VASP.", "Pr's filled 4f level can really lie above the anions' bands, and narrow the gap greatly.", "The gap in r²SCAN is typically 20 to 30% too narrow, by our tests."], "caution": "Some of these results are doubtful; see the notes after them.", "structure": {"cell": {"a": 4.004, "c": 31.35}, "sites": [["Pr", "6c", 0, 0, 0.1182], ["Zn", "6c", 0, 0, 0.304], ["P", "6c", 0, 0, 0.3847], ["O", "6c", 0, 0, 0.195]], "relaxed_in": "r²SCAN", "starting_structure": "a calculated one from the Materials Project"}, "values": {"electron_frohlich_coupling": null, "electron_polaron_binding_meV": null, "electron_polaron_mass_m_e": null, "hole_frohlich_coupling": 0.938, "hole_polaron_binding_meV": 46, "hole_polaron_mass_m_e": 0.57, "mean_longitudinal_polar_phonon_meV": 48}, "ground_state": {"method": "r²SCAN", "program": "our DFT code", "energy_above_hull_meV_per_atom": 0, "magnetic_order_without_4f_moments": "none"}, "notes_on_the_results": {"notes": ["ε∞ is 7.88 and ε₀ is 18.0, and 1/ε∞ − 1/ε₀, as a mean over directions, is 0.0713. The longitudinal polar modes that screen most lie between 37 and 63 meV.", "Electrons, at the zone-boundary point k = (0, 0, 1.5): the conductivity mass is 0.27, and α uses ⟨√m⟩² = 0.33. Summed over the polar modes, α is 0.72, and with a mean phonon of 49 meV the length √(ħ/2mω) is 15.5 Å. The polaron is bound by 35.2 meV, and its mass is 0.31. With the band's anisotropy, the coupling is taken to add to the polaron's mass as α = 0.89 would in a round band. By direction and band, the masses run from about 0.18 to 1.7 or more, so one mass stands for them only roughly. None of these numbers for the electrons counts as a value, since in r²SCAN another valley at a point near k = (0.31, 0.31, 0.06), or a flat stretch of the band, lies within 0.05 eV of their edge, and the model leaves that out.", "Holes, at the zone-boundary point k = (0, 0, 1.5): the conductivity mass is 0.47, and α uses ⟨√m⟩² = 0.56, over 2 bands. Summed over the polar modes, α is 0.94, and with a mean phonon of 49 meV the length √(ħ/2mω) is 11.8 Å. The polaron is bound by 46.2 meV, and its mass is 0.57. With the band's anisotropy, the coupling is taken to add to the polaron's mass as α = 1.08 would in a round band. By direction and band, the masses run from about 0.16 to 2.7 or more, so one mass stands for them only roughly.", "With so narrow a calculated gap, ε∞ and a light band's mass can be far off, and the polarons' values with them.", "The remaining notes are on the crystal's structure and ground state.", "Learned potentials relaxed some other structures of this formula and put them higher, and DFT didn't calculate them, so one may still be lower."]}, "run_times": {"this_property": ["Our DFT code, r²SCAN DFPT Γ-point phonons, permittivity and Born charges with their ground state (8 atoms, 169 k-points, 784-point k-mesh for the field's response in a reduced basis, 1,568-point k-mesh for the sum of the electric susceptibility): 5.9 min on 16 vCPUs (AMD EPYC).", "Our DFT code, r²SCAN single point with band energies, 4 runs (8 atoms, 100 k-points): from 6 s (bands at 5 k-points) to 9 s (bands at 56 k-points) on 4 vCPUs (AMD EPYC), summing to 28 s.", "Together these used 96 vCPU-minutes."]}}